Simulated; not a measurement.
{"formula": "La4IrAl", "space_group": "F-43m", "property": "Bader charges", "method": {"name": "r²SCAN, with Bader's analysis of the density", "program": "our DFT code", "known_error": "In our tests on over 100 crystals, our DFT code's and VASP's mean charges of an element differed by 0.01 e in the median, and by about 0.3 e at most, in perchlorates, where our DFT code's match a calculation with all the electrons."}, "notes": ["Sites are numbered by element in the order of the structure's list, and are given only where an element's atoms differ by 0.05 e or more.", "A Bader charge is not an oxidation state: in a salt it's usually smaller, and in an alloy it also counts how the atoms share the space.", "Our own script averages the atoms' charges, and gives any maximum of the density on a bond between two like atoms of a non-metal or metalloid to those atoms.", "Electrons between the atoms, as in an electride, count as an atom's unless the density has a maximum there.", "The values leave out spin–orbit coupling."], "caution": "The crystal's structure or ground state is in some doubt; see the notes after the results.", "values": {"mean_charges_e": {"La": 0.83, "Ir": -2.16, "Al": -1.12}, "charges_of_unlike_sites_e": {"La1": 1.09, "La2": 0.55, "La3": 0.93}, "mean_basin_volumes_Å3": {"La": 28.5, "Ir": 31.8, "Al": 31.2}, "electrons_outside_the_atoms_per_formula_unit": 0.04}, "structure": {"cell": {"a": 14.155}, "sites": [["La", "16e", 0.0988, 0.0988, 0.0988], ["La", "24f", 0.3117, 0, 0], ["La", "24g", 0.5545, 0.25, 0.25], ["Ir", "16e", 0.8901, 0.8901, 0.8901], ["Al", "16e", 0.3227, 0.3227, 0.3227]], "relaxed_in": "r²SCAN", "starting_structure": "a calculated one from the Alexandria database"}, "ground_state": {"method": "r²SCAN", "program": "our DFT code", "energy_above_hull_meV_per_atom": 4, "magnetic_order": "ferromagnetic", "kind_of_order_is_decided_in_this_method": false}, "notes_on_the_results": {"notes": ["The density has maxima away from the nuclei, whose 0.04 electrons per formula unit belong to no atom.", "The remaining notes are on the crystal's structure and ground state.", "The magnetic order is undecided, since the lowest states are too close to rank with confidence. DFT often gives a metal weak moments that the real one lacks, so this one's may not be real."]}, "run_times": {"this_property": ["Our DFT code, r²SCAN single point with Bader charges (24 atoms, 5×5×5 k-mesh, spin-polarised): 6.1 min on 16 vCPUs (Intel Xeon)."]}}